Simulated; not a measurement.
{"formula": "Tl5PaTe5", "space_group": "C2/m", "property": "electric field gradients and quadrupole couplings", "method": {"name": "r²SCAN+rVV10", "program": "dft", "known_error": "In our tests on 74 crystals, 83 quadrupole couplings of various elements lay typically 10% from the measured ones, and within 25% four times in five, though small ones can be far off."}, "notes": ["The gradients are for atoms at rest. Vzz is the tensor's principal value of largest size. A site's number counts its element's sites in the structure's order. The gradients are calculated with harder PAW data than usual, which can change the gradients at elements other than Pa by about a tenth.", "Spin–orbit coupling is left out, which can move the gradients at and beside Tl, Pa and Te. In our tests it moved some heavy elements' by next to nothing, and Bi's in Bi₂Se₃ by over half.", "The remaining notes are on the crystal's structure and ground state.", "Few compounds of Pa have been made, so a missing competing phase is likelier than usual.", "Without spin–orbit coupling, a narrow gap in r²SCAN+rVV10 of a compound of Sb, Te, Hg or Tl can be too wide as well as too narrow.", "With spin–orbit coupling a gap in r²SCAN+rVV10 is usually too narrow, so it needn't be nearer the real one than the gap without."], "caution": "Some of these results are doubtful; see the notes after them.", "values": {"sites": {"Tl1": {"Vzz_1e21_V_per_m2": 31.7, "asymmetry": 0.64}, "Tl2": {"Vzz_1e21_V_per_m2": 13.0, "asymmetry": 0.32}, "Tl3": {"Vzz_1e21_V_per_m2": -7.5, "asymmetry": 0.68}, "Pa": {"Vzz_1e21_V_per_m2": 31.5, "asymmetry": 0.25, "Vzz_axis": "along b (towards a neighbouring Te)"}, "Te1": {"Vzz_1e21_V_per_m2": 2.78, "asymmetry": 0.06}, "Te2": {"Vzz_1e21_V_per_m2": -11.9, "asymmetry": 0.37}, "Te3": {"Vzz_1e21_V_per_m2": -7.52, "asymmetry": 0.89}}}, "structure": {"cell": {"a": 14.706, "b": 6.447, "c": 9.525, "beta": 112.54}, "sites": [["Tl", "2a", 0, 0, 0], ["Tl", "4i", 0.3041, 0, 0.1872], ["Tl", "4i", 0.3521, 0, 0.7068], ["Pa", "2c", 0, 0, 0.5], ["Te", "2d", 0, 0.5, 0.5], ["Te", "4i", 0.1487, 0, 0.8121], ["Te", "4i", 0.1613, 0, 0.3846]], "relaxed_in": "r²SCAN+rVV10", "starting_structure": "a calculated one from the Alexandria database"}, "ground_state": {"method": "r²SCAN+rVV10", "program": "dft", "energy_above_hull_meV_per_atom": 66, "magnetic_order": "none"}, "notes_on_the_results": {"notes": ["Where the asymmetry is near 1, Vzz's sign and axis say little."]}, "run_times": {"this_property": ["r²SCAN+rVV10 single point with electric field gradients (11 atoms, 100 k-points, 800 eV cutoff): 76 s on 16 vCPUs (Intel Xeon)."]}}